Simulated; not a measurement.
{"formula": "SrGeSe2", "space_group": "C2/c", "property": "lattice thermal conductivity", "of": {"temperature_K": 600}, "method": {"name": "the phonons' Boltzmann equation with three-phonon, four-phonon and isotope scattering, and wave-like tunnelling between branches, on forces from r²SCAN+rVV10", "program": "The DFT code, phono3py 4.13 and FourPhonon 1.3, with our own scripts for the force constants", "known_error": "In our tests near 300 K, some in PBEsol, crystals that were too anharmonic for this method or had imaginary modes came out at 0.3 to 4 times the measured value."}, "notes": ["The crystal is taken as perfectly ordered, and any mixing of its elements on one kind of site, as in a solid solution, would usually lower the conductivity, and greatly if their masses differ widely.", "Wavevectors q are in the reciprocal axes of the conventional cell.", "The remaining notes are on the crystal's structure and ground state.", "The gap in r²SCAN+rVV10 is typically 20 to 30% too narrow, by our tests."], "caution": "Some of these results are doubtful; see the notes after them.", "structure": {"cell": {"a": 8.542, "b": 8.801, "c": 7.221, "beta": 123.76}, "sites": [["Sr", "4e", 0, 0.1305, 0.25], ["Ge", "4e", 0, 0.5868, 0.25], ["Se", "8f", 0.2224, 0.3998, 0.2384]], "relaxed_in": "r²SCAN+rVV10", "starting_structure": "a calculated one from the Alexandria database"}, "values": {"conductivity_W_per_m_K": null}, "ground_state": {"method": "r²SCAN+rVV10", "program": "dft", "energy_above_hull_meV_per_atom": 87, "magnetic_order": "none"}, "notes_on_the_results": {"notes": ["The conductivity isn't settled, since in displacements as large as thermal motion's at 600 K the cubic forces are 32.0% of the harmonic ones, and we trust force constants of the lattice at rest only up to 30%. The fitted force constants give no imaginary phonon.", "Its phonons' widths are on average 26.5% of their frequencies, counting none as over 100%, where we trust this perturbation theory only up to 8%. Without four-phonon scattering, whose calculated rates are unsure once they are so high, the mean width would be 9.5%. The solution itself came to 0.51 W/(m K), as a mean over directions. That and the figures below may be far off, and count as no values. In our tests, crystals that were too anharmonic mostly came out at 0.4 to 0.9 times their measured conductivities, but CuI at 4 times. The force constants were fitted to the forces in 178 randomly displaced supercells, with Born charges found by perturbation theory with r²SCAN.", "By direction, the solution came to 0.56 W/(m K) along a, 0.50 along b and 0.51 along c, and its principal values are 0.48, 0.50 and 0.56. The lowest lies 1° from the normal to a and b.", "The heat capacity is 1.46 MJ/(m³ K). In displacements as large as classical thermal motion's, the cubic forces are 32% of the harmonic ones. The strongest bonds set that figure, which says little of a loosely held atom. Over all the modes, most of which carry little heat, the phonons' widths are on average 26.5% of their frequencies, and would be 9.5% without four-phonon scattering. Four-phonon collisions make 43% of the scattering of those that carry the heat.", "Half of the heat is carried by phonons below 63 cm⁻¹, and nine tenths below 162, in a spectrum that reaches 218. Half is carried by free paths of over 0.87 nm, in modes that hold 3.8% of the heat capacity. Half is carried by phonons that are faster than 1.8 km/s, and half by those that live longer than 0.56 ps. These medians follow whichever modes still carry the heat, so more scattering can raise them.", "By frequency, in steps of 20 cm⁻¹ from zero, the shares of the heat are 24, 18, 6, 6, 8, 12, 8, 7, 3 and 6%, with 2% above 200. By branch, counted from the lowest at each wavevector, the first 6 carry 24, 15, 7, 2, 3 and 1%, and the other 18 together 48%.", "These are the 8 modes with the largest shares of the heat on this mesh of 1,458 wavevectors, each with its number of equivalent wavevectors, its frequency, speed and lifetime, and their joint share: branch 2 at q = (0, 1/9, 1/9), ×4, 16 cm⁻¹, 3.1 km/s, 7.9 ps, 2.3%; branch 1 at q = (1/9, 1/9, −1/9), ×4, 8 cm⁻¹, 1.2 km/s, 31 ps, 1.4%; branch 1 at q = (0, 1/9, 1/9), ×4, 15 cm⁻¹, 2.9 km/s, 5.0 ps, 1.3%; branch 2 at q = (0, 0, 1/9), ×2, 11 cm⁻¹, 1.8 km/s, 22 ps, 1.3%; branch 1 at q = (1/9, 1/9, 0), ×4, 9 cm⁻¹, 1.4 km/s, 21 ps, 1.3%; branch 2 at q = (1/9, 1/9, −1/9), ×4, 17 cm⁻¹, 3.5 km/s, 3.0 ps, 1.1%; branch 2 at q = (1/9, 1/9, 0), ×4, 17 cm⁻¹, 3.3 km/s, 3.4 ps, 1.1%; branch 1 at q = (1/9, 0, −1/9), ×2, 12 cm⁻¹, 2.4 km/s, 8.7 ps, 1.0%. The modes nearest Γ also stand for the longer waves that the mesh misses, so their shares, and those of the lowest frequencies, depend on the mesh. The four-phonon rates are sampled at random, so the lifetime and share of a mode that is scattered mostly that way can be far off.", "It would be 64% higher without four-phonon scattering, the same with one isotope of each element, and the same by relaxation times, which treat every collision as resisting the flow. Tunnelling between modes gives 49% of it, or 0.25 W/(m K), which is left out of the shares of the heat above. Our own correction for the longest sound waves, which phono3py's mesh samples poorly, gives 4% of the conductivity. In grains of 100 nm, whose walls scatter every phonon, it is 0.50 W/(m K), or 98% as much. That includes 0.25 W/(m K) of tunnelling, which was calculated again with the walls' scattering added to the modes' widths. Of the heat in those grains, tunnelling aside, half is carried below 71 cm⁻¹ and nine tenths below 164, and the lowest three branches carry 43%. With tunnelling, the conductivity within such a grain is 0.54 W/(m K) along a, 0.48 along b and 0.49 along c. Tunnelling isn't calculated again for the mean values without four-phonon scattering and with one isotope of each element, but is held at 0.25 W/(m K).", "By the fitted force constants, the lowest optical mode at Γ is 45 cm⁻¹, with 48% of its kinetic energy on Ge, 33% on Se and 19% on Sr; and the lowest mode of the waves that double the cell, at q = (1/2, 1/2, 1/2), is 28 cm⁻¹, with 44% of its kinetic energy on Se, 35% on Sr and 21% on Ge. Under 40 cm⁻¹ the fit can be off by tens of cm⁻¹, and can hide a weak instability. A mode can be low because its atoms are heavy, so these shares needn't show which atom is held most loosely.", "At 600 K its phonons are strongly damped. Heat then also shifts their frequencies, which is left out, and can change the value by a third or more.", "A separate calculation of its harmonic spectrum, by frozen waves, found no imaginary mode at its own wavevectors.", "The remaining notes are on the crystal's structure and ground state.", "Another structure of this formula, one from OQMD in space group Pmc2_1, lies 45 meV per atom below the crystal."]}, "run_times": {"this_property": ["Drawing of randomly displaced supercells: 1 s on 4 vCPUs (Intel Xeon).", "r²SCAN+rVV10 single point, 170 runs: from 5 s (24 atoms, 12 k-points) to 41 s (40 atoms, 12 k-points) on 16 vCPUs, summing to 44 min.", "r²SCAN+rVV10 single point, 12 runs (24 atoms, 9 k-points): 11 to 37 s each on 4 vCPUs, summing to 4.8 min.", "r²SCAN DFPT permittivity and Born charges with their ground state (8 atoms, 75 k-points, 196-point k-mesh for the density and further k-points of its own for the field's response): 65 s on 16 vCPUs (Intel Xeon).", "phono3py and FourPhonon, phonon Boltzmann transport with three-phonon scattering and randomly sampled four-phonon processes, after a fit of force constants to given forces (8 atoms, 1,458 three-phonon q-points): 5.8 min on 16 vCPUs (AMD EPYC).", "Together these used 14 vCPU-hours."]}}